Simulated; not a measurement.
{"formula": "TlV2SbO8", "space_group": "Pnma", "property": "spin–orbit splittings at the band edges", "method": {"name": "r²SCAN with spin–orbit coupling", "program": "dft", "known_error": "In our tests on 11 semiconductors with no atom heavier than tellurium, r²SCAN's split-off energies were typically 5% under the measured ones (in Carrier and Wei, arXiv:cond-mat/0403409), while its gaps are usually too narrow, and its spin splittings have had only one test against measurement (Sakano et al., arXiv:1205.3005)."}, "notes": ["The bands, and so the gap, were made self-consistent with spin–orbit coupling, with no atom moved.", "The crystal has an inversion, which with time reversal keeps every level twofold, so no band's spins are split.", "Coordinates of k are in the reciprocal axes of the conventional cell.", "The remaining notes are on the crystal's structure and ground state.", "A measured crystal that otherwise matches it is reported with a distortion to a lower symmetry, which the calculated one lacks.", "In our tests on thirteen oxides of pentavalent V, the gap in r²SCAN was from 13% narrower than the measured one to 30% wider, and more often wider."], "structure": {"cell": {"a": 14.81, "b": 5.572, "c": 8.777}, "sites": [["Tl", "4c", 0.1116, 0.25, 0.0685], ["V", "4c", 0.2179, 0.25, 0.483], ["V", "4c", 0.4776, 0.25, 0.7947], ["Sb", "4c", 0.3752, 0.25, 0.1726], ["O", "4c", 0.1323, 0.25, 0.3714], ["O", "4c", 0.3163, 0.25, 0.374], ["O", "4c", 0.3922, 0.25, 0.6807], ["O", "4c", 0.4441, 0.25, 0.9817], ["O", "8d", 0.0426, 0.5035, 0.7533], ["O", "8d", 0.2117, 0.5084, 0.5979]], "relaxed_in": "r²SCAN", "starting_structure": "a measured one from the Crystallography Open Database"}, "values": {"r²SCAN_gap_without_the_coupling_eV": 3.34, "r²SCAN_gap_with_the_coupling_eV": 3.34, "valence_top_at": "near k = (0, 0.25, 0)", "conduction_bottom_at": "near k = (0, 0.44, 0)", "valence_spin_splitting_meV": 0, "valence_spin_splitting_coefficient_α_eV_Å": 0, "conduction_spin_splitting_meV": 0, "conduction_spin_splitting_coefficient_α_eV_Å": 0}, "ground_state": {"method": "r²SCAN", "program": "dft", "energy_above_hull_meV_per_atom": 0, "magnetic_order": "none"}, "notes_on_the_results": {"notes": ["Without the coupling, neither edge is a threefold level that lies clear of the other bands, so no split-off energy is given.", "The remaining notes are on the crystal's structure and ground state.", "The crystal's relaxation began in space group P2_1/c with 48 atoms in the primitive cell, and ended within 0.03 Å of the higher symmetry of space group Pnma."]}, "run_times": {"this_property": ["r²SCAN+SOC single point with band energies (48 atoms, 12 k-points, with a search for the band edges over many further k-points): 50 s on 16 vCPUs (AMD EPYC)."]}}